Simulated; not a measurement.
{"formula": "FeCoB2", "space_group": "Amm2", "property": "surface energy and work function", "of": {"face": "(1 1 1)", "terminations": ["B, with Fe at 0.14 Å beneath it as cut", "B, with Co at 0.13 Å beneath it as cut"]}, "method": {"name": "r²SCAN on a slab", "program": "dft", "known_error": "In our r²SCAN tests on four faces of Fe and Ni, work functions were 0.25 to 1.0 eV too low, and Fe's mean surface energy matched measurement; other magnets' are untested."}, "notes": ["The slab was started in the crystal's magnetic order, and no other was tried at the face.", "The surface stress is rough: in our test on one face of a metal, it went from 0.8 to 1.9 N/m with the mesh and the thickness.", "The moments are sizes, for each element's outermost atoms, however deep those lie. Each is within a sphere whose radius is about 0.4 of its atom's shortest bond, so a change in that bond at the face changes the value by that alone.", "The cut breaks 19.1 Co–B (2.10 to 2.12 Å), 19.1 Fe–B (2.13 Å), 19.1 Fe–Co (2.54 to 2.61 Å), 6.4 B–B (1.82 Å) and 6.4 Fe–Fe (2.87 Å) bonds per nm², for the two new faces together.", "The slab's two sides differ, so its energy and stress are their means, and any pair of numbers is in the order of the terminations.", "The slab is bare and stoichiometric. A learned potential (PET-OMat) chose its cut and starting positions, from which r²SCAN relaxed it, with its middle held. A reconstruction may have been missed, and no other thickness was tried.", "The remaining notes are on the crystal's structure and ground state.", "r²SCAN puts the magnetic metals Cr, Fe and Co too low in energy beside many of their compounds, so one that has been made can seem unstable, most of all where that element is among its competing phases.", "r²SCAN can give a metal moments that are too large, or that the real one lacks, and can choose the wrong order."], "structure": {"cell": {"a": 2.961, "b": 2.874, "c": 7.32}, "sites": [["Fe", "2a", 0, 0, 0], ["Co", "2b", 0.5, 0, 0.2814], ["B", "2a", 0, 0, 0.7149], ["B", "2b", 0.5, 0, 0.5713]], "relaxed_in": "r²SCAN", "starting_structure": "a calculated one from the Open Quantum Materials Database", "slab": {"atoms": 48, "thickness_A": 11.9, "surface_cell": {"a": 4.13, "b": 7.86, "gamma": 75.3}}}, "values": {"mean_surface_energy_J_per_m2": 2.17, "work_function_eV": [4.98, 5.17], "mean_tensile_surface_stress_averaged_over_directions_N_per_m": 3.5, "outer_atoms_move_out_from_slab_middle_A": [{"B": -0.06}, {"B": -0.05}], "moment_within_spheres_of_topmost_atoms_μB": [{"Fe": 2.33}, {"Fe": 1.76}], "their_moment_within_spheres_in_the_crystal_μB": [{"Fe": 1.6}, {"Fe": 1.6}]}, "ground_state": {"method": "r²SCAN", "program": "dft", "energy_above_hull_meV_per_atom": 36, "magnetic_order": "antiferromagnetic"}, "run_times": {"this_property": ["The learned potential PET-OMat, first guess at the structure, which DFT may not use (8 atoms): 5 s on 4 vCPUs (AMD EPYC).", "The learned potential PET-OMat, screening and relaxations of candidate slabs, 3 runs (at most 96 atoms): from 34 s (1 face) to 2.3 min (12 faces) on 16 vCPUs (Intel Xeon), summing to 3.6 min.", "r²SCAN relaxation in a fixed cell, 3 runs (spin-polarised, cell with vacuum): from 30 s (32 atoms, 65 k-points, 5 steps) to 2.7 min (48 atoms, 45 k-points, 7 steps) on 16 vCPUs, summing to 3.7 min.", "r²SCAN single point, 6 runs (spin-polarised): from 11 s (8 atoms, 3,344 k-points) to 6.9 min (48 atoms, 98 k-points, cell with vacuum) on 16 vCPUs, summing to 8.8 min.", "Together these used 4.3 vCPU-hours.", "These runs were for 3 cuts of its faces together."]}}